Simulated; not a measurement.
{"formula": "Nb2CAs", "space_group": "P6_3/mmc", "property": "relaxed structure and formation energy", "method": {"name": "r²SCAN", "program": "dft", "known_error": "On compounds other than oxides and halides in our tests, it missed measured formation enthalpies by 0.06 eV per atom and volumes by 1.6% on average. Its competing phases and elements may have used any of our builds. Put on one zero, their energies agreed within 0.13 meV per atom in nine of ten, but about one magnetic run in fifty ended in another state."}, "notes": ["A learned potential took the relaxation's first steps, and DFT finished it. No distortion of lower symmetry was looked for, except any that an order of spins or orbitals brings, so the crystal may be unstable against one.", "The hull is built from a list of measured and predicted phases of these elements, in the same method. Most of those were relaxed by a learned potential and then loosely by DFT, which in a few left the potential's cell as it was.", "In our tests the cohesive energies of 22 transition metals missed by 0.4 eV per atom on average, and a compound carries its elements' errors in proportion.", "The states at the Fermi level are averaged over about 0.1 eV.", "Our list of phases has no other structure of this formula, so none was compared."], "structure": {"cell": {"a": 3.344, "c": 11.877}, "sites": [["Nb", "4f", "1/3", "2/3", 0.5944], ["C", "2a", 0, 0, 0], ["As", "2c", "1/3", "2/3", 0.25]], "relaxed_in": "r²SCAN", "before_relaxation": {"source": "a calculated one from the Materials Project", "space_group": "P6_3/mmc", "cell": {"a": 3.357, "c": 11.932}, "sites": [["Nb", "4f", "1/3", "2/3", 0.5947], ["C", "2a", 0, 0, 0], ["As", "2c", "1/3", "2/3", 0.25]]}}, "values": {"formation_energy_eV_per_atom": -0.753, "energy_above_hull_meV_per_atom": 0, "cohesive_energy_eV_per_atom": 6.59, "band_gap_eV": 0.0, "states_at_fermi_level_per_eV_per_atom": 0.33, "unenhanced_sommerfeld_coefficient_mJ_per_K2_per_mol_of_atoms": 0.79, "density_g_per_cm3": 7.88, "volume_Å3_per_atom": 14.38, "magnetic_order": "none", "dimensions_of_bonding": 3, "is_polar": false, "nearest_neighbours_Å": {"Nb–C": 2.23, "Nb–As": 2.67}, "neighbours": {"Nb": "3 C at 2.23 Å, 3 As at 2.67 Å and 9 Nb (3 at 2.96 and 6 at 3.34 Å) [NbC₃As₃ octahedron, angles 77 to 97°]", "C": "6 Nb at 2.23 Å", "As": "6 Nb at 2.67 Å"}, "lowest_mixture_of_other_formulas": [{"formula": "Nb3CAs2", "space_group": "P6_3/mmc", "share_of_atoms": 0.75, "formation_energy_eV_per_atom": -0.782, "structure_is_from": "our own calculations"}, {"formula": "Nb6C5", "space_group": "C2/m", "share_of_atoms": 0.229, "formation_energy_eV_per_atom": -0.699, "structure_is_from": "the Materials Project"}, {"formula": "C", "share_of_atoms": 0.021}], "energy_above_that_mixture_meV_per_atom": -6}, "measured": ["The measured superconducting critical temperature is about 2 K (quoted by Shein and Ivanovskii, arXiv:1004.1020, 2010).", "Measured: Sommerfeld coefficient 1.18 mJ/(K²·mol of atoms) (MAX phase, low-temperature heat capacity).", "Measured: band gap 0 eV (MAX phase, a metal, no gap).", "Measured: density 8.05 g/cm³."], "notes_on_the_results": {"notes": ["Through its 3 C and 3 As, Nb shares a face with 1 Nb, edges with 9 Nb, and corners with 9 Nb (Nb–C/As–Nb 138 to 180°).", "The formation energy is relative to bcc Nb, graphite and black As (not its usual form).", "The relaxed crystal is itself among the listed phases, one from the Materials Project, and the Materials Project or the COD lists a sample in its space group.", "No lower state came from starting with parallel spins."]}, "run_times": {"relaxation_and_ground_state": ["r²SCAN single point, 5 runs (8 atoms): from 6 s (363 k-points, light settings) to 11 s (363 k-points, spin-polarised, light settings) on 4 vCPUs (AMD EPYC), summing to 44 s.", "r²SCAN relaxation (8 atoms, 484 k-points, 5 steps): 13 s on 4 vCPUs (AMD EPYC).", "r²SCAN single point with band energies (8 atoms, 576 k-points, bands at 184 k-points): 19 s on 4 vCPUs (AMD EPYC).", "Together these used 5.1 vCPU-minutes."]}}